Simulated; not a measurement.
{"formula": "Ni5Al6", "space_group": "Immm", "property": "orbital make-up of the electronic states", "method": {"name": "r²SCAN, with Löwdin's projections of the states", "program": "our DFT code", "known_error": "In our tests on 61 crystals, our DFT code and VASP agreed within 0.05 eV on a centre and 1 point on a share nine times in ten, but another choice of orbitals often changes a share by 10 to 60% of itself, and typically moves a centre by 0.1 eV, or by 0.3 for an early metal's d and 0.7 for a metal's p."}, "notes": ["Our DFT code projects the states on free atoms' orbitals, made orthogonal by Löwdin's method, and our own script averages over energy, so counts and shares are approximate.", "A shell's centre is the mean energy of the middle 80% of its filled states, over all its element's atoms, and its marks are the means around their 10% and 90% points. Its count includes its share of the bonds, so a formally empty shell has one too.", "Energies are from the Fermi level, and states are counted down to −12 eV, or −17 for Al 3p. A shell may have gaps between its marks, so its centre is a mean and needn't be a level. Weight in a distant band can pull a mark far out, and the centre too.", "Densities of states are of both spins, and are converged to about 5%, except beside narrow peaks and in dips. Those at the Fermi level are averaged over about 0.1 eV, so beside a steep edge they take in its tail.", "The rest of the states lies in shells that aren't named, such as most elements' outer s, or in no orbital, as between the atoms. Most metals' empty p shells aren't projected on, so their neighbours' counts and shares take in part of that weight."], "values": {"filled_shells": {"Ni 3d": {"electrons_per_atom": 9.0, "centre_eV": -2.47, "lower_mark_eV": -4.1, "upper_mark_eV": -1.2}, "Al 3p": {"electrons_per_atom": 2.3, "centre_eV": -4.3, "lower_mark_eV": -8.3, "upper_mark_eV": -1.1}}, "states_at_the_fermi_level_per_eV_per_atom": 0.41, "mean_states_per_eV_per_atom_in_ranges_from_the_fermi_level": {"−1.5 to 0 eV": 0.47, "−0.3 to 0 eV": 0.46, "0 to 0.3 eV": 0.36, "0 to 1.5 eV": 0.25}, "shares_at_the_fermi_level_percent": {"Ni 3d": 54, "Al 3p": 34, "the rest": 12}, "states_at_the_fermi_level_per_eV_per_atom_of_its_element": {"Ni 3d": 0.48, "Al 3p": 0.26}}, "structure": {"cell": {"a": 4, "b": 5.769, "c": 11.925}, "sites": [["Ni", "2a", 0, 0, 0], ["Ni", "4i", 0, 0, 0.326], ["Ni", "4j", 0.5, 0, 0.1666], ["Al", "4h", 0, 0.2364, 0.5], ["Al", "8l", 0, 0.2574, 0.1615]], "relaxed_in": "r²SCAN", "starting_structure": "a calculated one from the Alexandria database"}, "ground_state": {"method": "r²SCAN", "program": "our DFT code", "energy_above_hull_meV_per_atom": 24, "magnetic_order": "none"}, "notes_on_the_results": {"notes": ["Within 1.5 eV of the Fermi level the density of states, per eV and atom and averaged over about 0.1 eV, is highest (0.59) at −0.80 eV. Within 1.5 eV of the Fermi level it is lowest (0.16) at the upper end of that range."]}, "run_times": {"this_property": ["Our DFT code, r²SCAN single point with density of states (11 atoms, 9×9×9 k-mesh, 17×17×17 k-mesh for the density of states): 30 s on 16 vCPUs (AMD EPYC)."]}}